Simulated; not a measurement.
{"formula": "Zn8TeSe7", "space_group": "F-43m", "property": "shifts of the vibrations at Γ with pressure", "method": {"name": "harmonic modes at Γ, from force constants by perturbation theory in r²SCAN, in cells with 2% less and more volume, with the shape and atoms relaxed", "program": "The DFT code, with our own scripts for the modes and their slopes", "known_error": "In our tests on 14 insulators without moments, half of 62 measured slopes, all under 10 cm⁻¹ per GPa, were met within 0.4, and nine in ten within 1.1."}, "notes": ["A Grüneisen parameter is −d ln ν/d ln V, and a slope is that times the frequency over the bulk modulus, both at zero pressure and 0 K.", "In our tests, two codes' Grüneisen parameters differed by up to 0.15 for lines above 170 cm⁻¹, and mostly by up to 0.4 for those from 90 to 150, and none under 90 was compared. For a line near 90 cm⁻¹ that pressure softens fast, they were −5.9 and −4.4.", "Polar modes are taken at their transverse frequencies.", "The values leave out spin–orbit coupling.", "The remaining notes are on the crystal's structure and ground state.", "The gap in r²SCAN is typically 20 to 30% too narrow, by our tests.", "With spin–orbit coupling a gap in r²SCAN is usually too narrow, so it needn't be nearer the real one than the gap without."], "structure": {"cell": {"a": 11.449}, "sites": [["Zn", "16e", 0.1299, 0.1299, 0.1299], ["Zn", "16e", 0.6247, 0.6247, 0.6247], ["Te", "4a", 0, 0, 0], ["Se", "4b", 0.5, 0.5, 0.5], ["Se", "24g", 0.5005, 0.25, 0.25]], "relaxed_in": "r²SCAN", "starting_structure": "an ordered model of a disordered alloy, made by putting other elements into a structure from the Materials Project or the Crystallography Open Database and relaxing it with the learned potential PET-OMat"}, "values": {"highest_mode_slope_cm-1_per_GPa": 6.5, "highest_mode_gruneisen_parameter": 1.91, "least_gruneisen_parameter_of_modes_from_50_cm-1": -1.4, "modes": [{"frequency_cm-1": 51, "symmetry": "T2", "allowed_in": "Raman and infrared", "gruneisen_parameter": -1.4, "slope_cm-1_per_GPa": -1.2, "kinetic_energy_and_motion": "Zn 45%, Te 30%, Se 25%"}, {"frequency_cm-1": 54, "symmetry": "E", "allowed_in": "Raman", "gruneisen_parameter": -1.4, "slope_cm-1_per_GPa": -1.2, "kinetic_energy_and_motion": "Zn 53%, Se 47%"}, {"frequency_cm-1": 54, "symmetry": "T1", "allowed_in": "neither Raman nor infrared", "gruneisen_parameter": -1.2, "slope_cm-1_per_GPa": -1.0, "kinetic_energy_and_motion": "Zn 53%, Se 47%"}, {"frequency_cm-1": 70, "symmetry": "T1", "allowed_in": "neither Raman nor infrared", "gruneisen_parameter": -1.1, "slope_cm-1_per_GPa": -1.2, "kinetic_energy_and_motion": "Zn 64%, Se 36%"}, {"frequency_cm-1": 70, "symmetry": "T2", "allowed_in": "Raman and infrared", "gruneisen_parameter": -1.1, "slope_cm-1_per_GPa": -1.2, "kinetic_energy_and_motion": "Zn 60%, Se 33%"}, {"frequency_cm-1": 166, "symmetry": "T2", "allowed_in": "Raman and infrared", "gruneisen_parameter": 0.6, "slope_cm-1_per_GPa": 1.7, "kinetic_energy_and_motion": "Zn 59%, Se 30%"}, {"frequency_cm-1": 174, "symmetry": "A1", "allowed_in": "Raman", "gruneisen_parameter": 0.57, "slope_cm-1_per_GPa": 1.6, "kinetic_energy_and_motion": "Zn 63%, Se 37%"}, {"frequency_cm-1": 187, "symmetry": "T2", "allowed_in": "Raman and infrared", "gruneisen_parameter": 1.31, "slope_cm-1_per_GPa": 3.9, "kinetic_energy_and_motion": "Se 79%, Te 15%"}, {"frequency_cm-1": 191, "symmetry": "E", "allowed_in": "Raman", "gruneisen_parameter": 1.46, "slope_cm-1_per_GPa": 4.5, "kinetic_energy_and_motion": "Zn 84%, Se 16%; stretches Zn–Se"}, {"frequency_cm-1": 195, "symmetry": "T1", "allowed_in": "neither Raman nor infrared", "gruneisen_parameter": 2.17, "slope_cm-1_per_GPa": 6.8, "kinetic_energy_and_motion": "Se 59%, Zn 41%; stretches Zn–Se"}, {"frequency_cm-1": 196, "symmetry": "T2", "allowed_in": "Raman and infrared", "gruneisen_parameter": 1.91, "slope_cm-1_per_GPa": 6.0, "kinetic_energy_and_motion": "Se 51%, Zn 48%; stretches Zn–Se"}, {"frequency_cm-1": 198, "symmetry": "A1", "allowed_in": "Raman", "gruneisen_parameter": 1.15, "slope_cm-1_per_GPa": 3.6, "kinetic_energy_and_motion": "Zn 90%"}, {"frequency_cm-1": 200, "symmetry": "T2", "allowed_in": "Raman and infrared", "gruneisen_parameter": 1.96, "slope_cm-1_per_GPa": 6.2, "kinetic_energy_and_motion": "Se 54%, Zn 42%; stretches Zn–Se"}, {"frequency_cm-1": 202, "symmetry": "T2", "allowed_in": "Raman and infrared", "gruneisen_parameter": 1.72, "slope_cm-1_per_GPa": 5.5, "kinetic_energy_and_motion": "Zn 49%, Se 33%, Te 18%; stretches Zn–Te and Zn–Se"}, {"frequency_cm-1": 203, "symmetry": "E", "allowed_in": "Raman", "gruneisen_parameter": 1.79, "slope_cm-1_per_GPa": 5.8, "kinetic_energy_and_motion": "Zn 64%, Se 36%; stretches Zn–Se"}, {"frequency_cm-1": 209, "symmetry": "A1", "allowed_in": "Raman", "gruneisen_parameter": 1.62, "slope_cm-1_per_GPa": 5.4, "kinetic_energy_and_motion": "Se 53%, Zn 47%"}, {"frequency_cm-1": 210, "symmetry": "T2", "allowed_in": "Raman and infrared", "gruneisen_parameter": 1.78, "slope_cm-1_per_GPa": 6.0, "kinetic_energy_and_motion": "Se 50%, Zn 47%; stretches Zn–Se"}, {"frequency_cm-1": 212, "symmetry": "T1", "allowed_in": "neither Raman nor infrared", "gruneisen_parameter": 1.91, "slope_cm-1_per_GPa": 6.5, "kinetic_energy_and_motion": "Se 58%, Zn 42%; stretches Zn–Se"}], "bulk_modulus_GPa": 63}, "ground_state": {"method": "r²SCAN", "program": "dft", "energy_above_hull_meV_per_atom": 13, "magnetic_order": "none"}, "notes_on_the_results": {"notes": ["A separate calculation of its harmonic spectrum, by frozen waves, found no imaginary mode at its own wavevectors."]}, "run_times": {"this_property": ["r²SCAN relaxation in a fixed cell, 3 runs (16 atoms, 5×5×5 k-mesh): from 12 s (2 steps) to 15 s (3 steps) on 16 vCPUs (AMD EPYC), summing to 40 s.", "r²SCAN DFPT Γ-point phonons with their ground state, 3 runs (16 atoms, 4×4×4 k-mesh): 55 to 64 s each on 16 vCPUs (AMD EPYC), summing to 3.0 min.", "Together these used 58 vCPU-minutes."]}}